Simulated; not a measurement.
{"formula": "Ca2Ni3RhSi4", "space_group": "P-4m2", "property": "plasma frequency and Fermi velocity", "method": {"name": "r²SCAN", "program": "The DFT code and BoltzTraP2 26.3.1", "known_error": "In our tests on 28 metals, its plasma frequencies missed the measured ones by 13% in the median and were mostly too high, most of all in the magnets Fe and FeSn, at 1.7 and 2.6 times the measured."}, "notes": ["BoltzTraP2 interpolated the bands from 355 irreducible k-points. The sums over the Fermi surface are at 300 K, without spin–orbit coupling. The plasma frequency is Drude's, unscreened. All electrons are taken to have one mean free path λ, which isn't calculated. Correlations that make electrons heavier are left out."], "values": {"plasma_frequency_eV": 4.35, "rms_fermi_velocity_1e5_m_per_s": 5.44, "resistivity_times_mean_free_path_1e-16_ohm_m2": 14.5, "lowest_plasma_frequency_eV": 2.71, "highest_plasma_frequency_eV": 4.98, "resistivity_times_mean_free_path_along_best_axis_1e-16_ohm_m2": 11.0, "resistivity_times_mean_free_path_along_worst_axis_1e-16_ohm_m2": 39.4}, "structure": {"cell": {"a": 3.931, "c": 9.839}, "sites": [["Ca", "2g", 0, 0.5, 0.2582], ["Ni", "1a", 0, 0, 0], ["Ni", "2g", 0, 0.5, 0.6264], ["Rh", "1b", 0.5, 0.5, 0], ["Si", "1c", 0.5, 0.5, 0.5], ["Si", "1d", 0, 0, 0.5], ["Si", "2g", 0, 0.5, 0.8658]], "relaxed_in": "r²SCAN", "starting_structure": "a calculated one from the Alexandria database"}, "ground_state": {"method": "r²SCAN", "program": "dft", "energy_above_hull_meV_per_atom": 23, "magnetic_order": "none"}, "notes_on_the_results": {"notes": ["The plasma frequency is 4.98 eV in the ab plane and 2.71 along c, with a root mean square of 4.35. On their own k-mesh, these sums have 0.37 states per eV and atom at the Fermi level.", "The resistivity times λ is 11.0 × 10⁻¹⁶ Ω m² in the ab plane and 39.4 along c, with a harmonic mean of 14.5."]}, "run_times": {"this_property": ["r²SCAN single point with band energies (10 atoms, 294 k-points, bands at 60 k-points): 28 s on 4 vCPUs (Intel Xeon).", "r²SCAN single point with band energies, 4 runs (10 atoms, 294 k-points): from 13 s (bands at 140 k-points) to 33 s (bands at 320 k-points) on 16 vCPUs (Intel Xeon), summing to 92 s.", "BoltzTraP2, band interpolation and Boltzmann transport, 3 runs (10 atoms): from 4 s (6 bands, 60 irreducible k-points) to 8 s (7 bands, 355 irreducible k-points) on 4 vCPUs (AMD EPYC), summing to 17 s.", "Together these used 28 vCPU-minutes."]}}